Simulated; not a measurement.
{"formula": "MnRhZn6", "space_group": "P-6m2", "property": "relaxed structure and formation energy", "method": {"name": "r²SCAN", "program": "dft", "known_error": "On magnetic metals in our tests, it missed measured formation enthalpies by 0.08 eV per atom and volumes by 2% on average. Its competing phases and elements may have used any of our builds. Put on one zero, their energies agreed within 0.13 meV per atom in nine of ten, but about one magnetic run in fifty ended in another state."}, "notes": ["A learned potential took the relaxation's first steps, and DFT finished it. No distortion of lower symmetry was looked for, except any that an order of spins or orbitals brings, so the crystal may be unstable against one.", "The hull is built from a list of measured and predicted phases of these elements, in the same method. Most of those were relaxed by a learned potential and then loosely by DFT, which in a few left the potential's cell as it was.", "In our tests the cohesive energies of 22 transition metals missed by 0.4 eV per atom on average, and a compound carries its elements' errors in proportion.", "The states at the Fermi level are averaged over about 0.1 eV.", "A label such as Zn1 counts that element's sites, in the structure's order.", "The formation energy is relative to antiferromagnetic δ-Mn (lower in r²SCAN than its usual form), fcc Rh and hcp Zn.", "Our list of phases has no other structure of this formula, so none was compared.", "r²SCAN can give a metal moments that are too large, or that the real one lacks, and can choose the wrong order."], "values": {"formation_energy_eV_per_atom": -0.218, "energy_above_hull_meV_per_atom": 27, "cohesive_energy_eV_per_atom": 2.41, "band_gap_eV": 0.0, "states_at_fermi_level_per_eV_per_atom": 0.3, "unenhanced_sommerfeld_coefficient_mJ_per_K2_per_mol_of_atoms": 0.71, "density_g_per_cm3": 8.37, "volume_Å3_per_atom": 13.65, "magnetic_order": "ferromagnetic", "kind_of_order_is_decided_in_this_method": true, "net_moment_μB_per_formula_unit": 3.56, "dimensions_of_bonding": 3, "is_polar": false, "nearest_neighbours_Å": {"Mn–Zn": 2.66, "Rh–Zn": 2.67, "Zn–Zn": 2.67}, "neighbours": {"Mn": "12 Zn (6 at 2.66 and 6 at 2.70 Å) [anticuboctahedron]", "Rh": "12 Zn (6 at 2.67 and 6 at 2.70 Å) [anticuboctahedron]", "Zn1": "8 Zn (4 at 2.67, 2 at 2.69 and 2 at 2.70 Å), 2 Rh at 2.67 Å and 2 Mn at 2.70 Å [anticuboctahedron]", "Zn2": "2 Mn at 2.66 Å, 8 Zn (4 at 2.67, 2 at 2.68 and 2 at 2.72 Å) and 2 Rh at 2.70 Å [anticuboctahedron]"}, "shortest_distances_of_other_pairs_Å": {"Mn–Rh": 3.79}, "lowest_mixture_of_other_formulas": [{"formula": "Rh2Zn11", "space_group": "I-43m", "share_of_atoms": 0.65, "formation_energy_eV_per_atom": -0.275, "structure_is_from": "the Materials Project"}, {"formula": "MnZn", "space_group": "Pm-3m", "share_of_atoms": 0.25, "formation_energy_eV_per_atom": -0.111, "structure_is_from": "the Materials Project"}, {"formula": "RhZn3", "space_group": "I4/mmm", "share_of_atoms": 0.1, "formation_energy_eV_per_atom": -0.386, "structure_is_from": "Alexandria"}], "energy_above_that_mixture_meV_per_atom": 27}, "structure": {"cell": {"a": 5.395, "c": 4.331}, "sites": [["Mn", "1a", 0, 0, 0], ["Rh", "1d", "1/3", "2/3", 0.5], ["Zn", "3j", 0.5004, 0.4996, 0], ["Zn", "3k", 0.8345, 0.1655, 0.5]], "relaxed_in": "r²SCAN", "before_relaxation": {"source": "a calculated one from the Alexandria database", "space_group": "P-6m2", "cell": {"a": 5.446, "c": 4.375}, "sites": [["Mn", "1a", 0, 0, 0], ["Rh", "1d", "1/3", "2/3", 0.5], ["Zn", "3j", 0.5004, 0.4996, 0], ["Zn", "3k", 0.8358, 0.1642, 0.5]]}}, "run_times": {"relaxation_and_ground_state": ["The learned potential PET-OMat, first guess at the structure, which DFT may not use (8 atoms): 7 s on 4 vCPUs (Intel Xeon).", "r²SCAN single point, 5 runs (8 atoms, spin-polarised): from 16 s (150 k-points) to 52 s (972 k-points) on 4 vCPUs (Intel Xeon), summing to 2.7 min.", "r²SCAN single point, 6 runs (spin-polarised): from 21 s (16 atoms, 320 k-points, light settings) to 2.4 min (32 atoms, 196 k-points) on 16 vCPUs (Intel Xeon), summing to 6.1 min.", "r²SCAN relaxation, 4 runs (spin-polarised): from 18 s (16 atoms, 180 k-points, 5 steps) to 99 s (32 atoms, 96 k-points, 4 steps) on 16 vCPUs, summing to 2.6 min.", "r²SCAN single point with band energies (8 atoms, 972 k-points, bands at 166 k-points, spin-polarised): 20 s on 16 vCPUs (Intel Xeon).", "Together these used 2.6 vCPU-hours."]}}